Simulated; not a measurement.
{"formula": "SrBi(BO3)2", "space_group": "C2/c", "property": "relaxed structure and formation energy", "method": {"name": "r²SCAN", "program": "dft", "known_error": "On oxides and halides in our tests, it missed measured formation enthalpies by 0.07 eV per atom and volumes by 1% on average. Its competing phases and elements may have used any of our builds. Put on one zero, their energies agreed within 0.13 meV per atom in nine of ten, but about one magnetic run in fifty ended in another state."}, "notes": ["A learned potential took the relaxation's first steps, and DFT finished it. No distortion of lower symmetry was looked for, except any that an order of spins or orbitals brings, so the crystal may be unstable against one.", "The values with spin–orbit coupling rest on a further run, with no atom moved. All the others leave it out. In our tests on four compounds of Pb, formation energies lay 0.12 eV per atom below measured enthalpies on average without the coupling, and 0.03 below with it.", "The hull is built from a list of measured and predicted phases of these elements, in the same method. Most of those were relaxed by a learned potential and then loosely by DFT, which in a few left the potential's cell as it was.", "Without spin–orbit coupling, which lowers free atoms of Tl, Pb, Bi and Po, the cohesive energy is too high.", "The states at the Fermi level are averaged over about 0.1 eV.", "A label such as O1 counts that element's sites, in the structure's order.", "Our list of phases has no other structure of this formula, so none was compared."], "caution": "Some of these results are doubtful; see the notes after them.", "values": {"formation_energy_eV_per_atom": -2.315, "energy_above_hull_meV_per_atom": 63, "cohesive_energy_eV_per_atom": 5.67, "band_gap_eV": 0.0, "states_at_fermi_level_per_eV_per_atom": 0.28, "unenhanced_sommerfeld_coefficient_mJ_per_K2_per_mol_of_atoms": 0.66, "density_g_per_cm3": 5.19, "volume_Å3_per_atom": 13.26, "magnetic_order": "none", "formation_energy_with_spin_orbit_eV_per_atom": -2.262, "band_gap_with_spin_orbit_eV": 0.0, "states_at_fermi_level_with_spin_orbit_per_eV_per_atom": 0.28, "dimensions_of_bonding": 3, "is_polar": false, "nearest_neighbours_Å": {"B–O": 1.36, "Bi–O": 2.24, "Sr–O": 2.5}, "neighbours": {"Sr": "8 O at 2.50 to 2.83 Å", "Bi": "6 O (2 at 2.24, 2 at 2.25 and 2 at 2.27 Å) [BiO₆ octahedron, angles 74 to 113°]", "B": "3 O (1 at 1.36, 1 at 1.37 and 1 at 1.39 Å)", "O1": "1 B at 1.36 Å, 1 Bi at 2.25 Å and 1 Sr at 2.50 Å", "O2": "1 B at 1.39 Å, 1 Bi at 2.27 Å (B–O–Bi 124°) and 2 Sr at 2.57 and 2.83 Å", "O3": "1 B at 1.37 Å, 1 Bi at 2.24 Å (B–O–Bi 131°) and 1 Sr at 2.62 Å"}, "shortest_distances_of_other_pairs_Å": {"Sr–B": 3.11, "Sr–Bi": 3.86, "Sr–Sr": 3.97}, "lowest_mixture_of_other_formulas": [{"formula": "SrBi2B4O10", "space_group": "P-1", "share_of_atoms": 0.567, "formation_energy_eV_per_atom": -2.385, "structure_is_from": "the Materials Project"}, {"formula": "SrB2O4", "space_group": "P2_1/c", "share_of_atoms": 0.233, "formation_energy_eV_per_atom": -2.923, "structure_is_by_analogy": true}, {"formula": "Sr2Bi2O7", "space_group": "Imma", "share_of_atoms": 0.183, "formation_energy_eV_per_atom": -1.875, "structure_is_by_analogy": true}, {"formula": "O2", "space_group": "C2/m", "share_of_atoms": 0.017, "formation_energy_eV_per_atom": -0.028, "structure_is_from": "the Materials Project"}], "energy_above_that_mixture_meV_per_atom": 63}, "structure": {"cell": {"a": 8.777, "b": 9.703, "c": 6.547, "beta": 107.91}, "sites": [["Sr", "4e", 0, 0.1153, 0.25], ["Bi", "4e", 0, 0.6731, 0.25], ["B", "8f", 0.2266, 0.4055, 0.2261], ["O", "8f", 0.1112, 0.3187, 0.1081], ["O", "8f", 0.1213, 0.14, 0.6591], ["O", "8f", 0.2111, 0.4545, 0.7452]], "relaxed_in": "r²SCAN", "before_relaxation": {"source": "a calculated one from the Alexandria database", "space_group": "C2/c", "cell": {"a": 8.83, "b": 9.864, "c": 6.66, "beta": 108.01}, "sites": [["Sr", "4e", 0, 0.1188, 0.25], ["Bi", "4e", 0, 0.6734, 0.25], ["B", "8f", 0.2265, 0.4053, 0.2264], ["O", "8f", 0.1114, 0.3195, 0.1081], ["O", "8f", 0.1219, 0.1401, 0.6569], ["O", "8f", 0.2123, 0.4559, 0.7468]]}}, "notes_on_the_results": {"notes": ["Through its 8 O, Sr shares edges with 2 Sr, 3 Bi and 2 B, and corners with 2 Bi and 4 B. Through its 6 O, Bi shares edges with 3 Sr, and corners with 2 Sr and 6 B. Through its 3 O, B shares an edge with 1 Sr, and corners with 2 Sr and 3 Bi.", "The formation energy is relative to fcc Sr (ferromagnetic in r²SCAN, unlike the real metal; the moments lower that metal by about 8 meV per Sr atom), rhombohedral Bi, α-rhombohedral B and O₂ molecules.", "The SrB₂O₄ in the mixture lies 7 meV per atom below a measured form, which is in space group Pbcn (COD 2004652).", "No moments survive from a start with parallel spins.", "Its electrons could fill whole bands, but these overlap the next by at least 1.04 eV.", "By the formula's charges, its Bi has a partly filled s shell, so in the real crystal those ions may split into two valences and open a gap. In our tests BaBiO₃, SrBiO₃ and BiO₂ were metals with one Bi site, but had gaps in lower forms with two."]}, "run_times": {"relaxation_and_ground_state": ["The learned potential PET-MAD, first guess at the structure, which DFT may not use (20 atoms): 15 s on 4 vCPUs (Intel Xeon).", "r²SCAN single point, 2 runs (20 atoms): 17 s (84 k-points, light settings) and 18 s (40 k-points, spin-polarised) on 4 vCPUs (AMD EPYC).", "r²SCAN single point, 2 runs (20 atoms): 9 s (84 k-points, spin-polarised, light settings) and 21 s (360 k-points) on 16 vCPUs (AMD EPYC).", "r²SCAN relaxation (20 atoms, 160 k-points, 6 steps): 21 s on 16 vCPUs (AMD EPYC).", "r²SCAN single point with band energies (20 atoms, 160 k-points, bands at 268 k-points): 19 s on 16 vCPUs (AMD EPYC).", "r²SCAN single point with density of states (20 atoms, 84 k-points, 672-point k-mesh for the density of states): 28 s on 16 vCPUs (AMD EPYC).", "r²SCAN+SOC single point with density of states (20 atoms, 84 k-points, 672-point k-mesh for the density of states): 60 s on 16 vCPUs (AMD EPYC).", "Together these used 45 vCPU-minutes."]}}